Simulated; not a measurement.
{"formula": "Cs5PaSe5", "space_group": "C2", "property": "relaxed structure and formation energy", "method": {"name": "r²SCAN+rVV10", "program": "dft", "known_error": "On compounds of Pa to Cm in our tests, with or without rVV10, it missed over 50 measured formation enthalpies by 0.07 to 0.08 eV per atom and 147 volumes by 2.2% on average. Its competing phases and elements may have used any of our builds. Put on one zero, their energies agreed within 0.13 meV per atom in nine of ten, but about one magnetic run in fifty ended in another state."}, "notes": ["A learned potential took the relaxation's first steps, and DFT finished it. No distortion of lower symmetry was looked for, except any that an order of spins or orbitals brings, so the crystal may be unstable against one.", "The values with spin–orbit coupling rest on a further run, with no atom moved. All the others leave it out. With Pa to Cm we haven't tested the coupling's effect on the formation energy against measurement, and it can differ much between functionals and between programs.", "The hull is built from a list of measured and predicted phases of these elements, in the same method. Most of those were relaxed by a learned potential and then loosely by DFT, which in a few left the potential's cell as it was.", "In our tests the cohesive energies of Th to Cm missed by up to 1 eV per atom.", "A label such as Cs1 counts that element's sites, in the structure's order.", "The formation energy is relative to bcc Cs, tetragonal Pa and trigonal Se.", "Few compounds of Pa have been made, so a missing competing phase is likelier than usual.", "Protactinium has no stable isotope, so this crystal is radioactive.", "The gap in r²SCAN+rVV10 is typically 20 to 30% too narrow, by our tests.", "With spin–orbit coupling a gap in r²SCAN+rVV10 is usually too narrow, so it needn't be nearer the real one than the gap without."], "caution": "Some of these results are doubtful; see the notes after them.", "structure": {"cell": {"a": 15.954, "b": 6.768, "c": 9.183, "beta": 110.33}, "sites": [["Cs", "2a", 0, 0, 0], ["Cs", "4c", 0.1681, 0.6276, 0.3138], ["Cs", "4c", 0.2019, 0.6679, 0.8057], ["Pa", "2b", 0, 0.1977, 0.5], ["Se", "2b", 0, 0.5973, 0.5], ["Se", "4c", 0.1304, 0.1289, 0.3755], ["Se", "4c", 0.1301, 0.1716, 0.7926]], "relaxed_in": "r²SCAN+rVV10", "before_relaxation": {"source": "a guess, made by putting other elements into another crystal's structure, and relaxing or resizing it with learned potentials", "space_group": "C2", "cell": {"a": 15.772, "b": 7.019, "c": 9.628, "beta": 109.89}, "sites": [["Cs", "2a", 0, 0, 0], ["Cs", "4c", 0.1674, 0.5747, 0.3309], ["Cs", "4c", 0.1953, 0.5857, 0.8115], ["Pa", "2b", 0, 0.1284, 0.5], ["Se", "2b", 0, 0.5094, 0.5], ["Se", "4c", 0.1284, 0.0768, 0.3694], ["Se", "4c", 0.1339, 0.0859, 0.776]]}}, "values": {"formation_energy_eV_per_atom": -1.471, "energy_above_hull_meV_per_atom": 14, "cohesive_energy_eV_per_atom": 3.68, "band_gap_eV": 1.82, "gap_is_direct": false, "least_direct_gap_eV": 1.84, "density_g_per_cm3": 4.61, "volume_Å3_per_atom": 42.27, "magnetic_order": "none", "formation_energy_with_spin_orbit_eV_per_atom": -1.478, "band_gap_with_spin_orbit_eV": 1.58, "least_direct_gap_with_spin_orbit_eV": 1.6, "dimensions_of_bonding": 3, "is_polar": true, "nearest_neighbours_Å": {"Pa–Se": 2.7, "Cs–Se": 3.46}, "neighbours": {"Cs1": "4 Se (2 at 3.46 and 2 at 3.47 Å) [CsSe₄, all to one side, with angles of 69, 101, 141 and 151°]", "Cs2 and Cs3": "5 Se at 3.48 to 3.73 Å", "Pa": "5 Se (1 at 2.70, 2 at 2.74 and 2 at 2.77 Å) [PaSe₅ square pyramid]", "Se1": "1 Pa at 2.70 Å and 4 Cs (2 at 3.49 and 2 at 3.65 Å)", "Se2 and Se3": "1 Pa at 2.74 to 2.77 Å and 5 Cs at 3.46 to 3.73 Å"}, "lowest_mixture_of_other_formulas": [{"formula": "Cs3PaSe4", "space_group": "Cmmm", "share_of_atoms": 0.727, "formation_energy_eV_per_atom": -1.547, "structure_is_from": "Alexandria"}, {"formula": "Cs2Se", "space_group": "Pnma", "share_of_atoms": 0.273, "formation_energy_eV_per_atom": -1.319, "structure_is_from": "the Materials Project"}], "energy_above_that_mixture_meV_per_atom": 14}, "notes_on_the_results": {"notes": ["The crystal's relaxation moved far from the starting structure.", "Another structure of this formula, one from Alexandria in space group C2/m, lies 14 meV per atom above the crystal.", "No moments survive from a start with parallel spins.", "The band gap is indirect, from a point near k = (0.65, 0.24, −0.48) to the zone-boundary point k = (1, 0, 0). The least direct gap lies at the zone-boundary point k = (0.5, 0.5, −0.5). Here k is in the reciprocal axes of the conventional cell."]}, "run_times": {"relaxation_and_ground_state": ["The learned potential PET-MAD, first guess at the structure, which DFT may not use (11 atoms): 13 s on 4 vCPUs (AMD EPYC).", "r²SCAN+rVV10 single point, 2 runs (11 atoms): 15 s (15 k-points) and 68 s (30 k-points, spin-polarised) on 4 vCPUs (Intel Xeon).", "r²SCAN+rVV10 relaxation, 2 runs (11 atoms): 14 s (100 k-points, 2 steps) and 25 s (30 k-points, 8 steps) on 16 vCPUs (Intel Xeon).", "r²SCAN+rVV10 single point with band energies, 3 runs (11 atoms, 30 k-points): from 20 s (bands at 65 k-points) to 26 s (bands at 45 k-points) on 16 vCPUs (Intel Xeon), summing to 70 s.", "r²SCAN+rVV10+SOC single point with band energies, 2 runs (11 atoms, 15 k-points): 21 s (bands at 10 k-points) and 42 s (with a search for the band edges over many further k-points) on 16 vCPUs (Intel Xeon).", "Together these used 52 vCPU-minutes."]}}